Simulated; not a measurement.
{"formula": "Ag2MgGeTe4", "space_group": "I-42m", "property": "infrared spectrum", "method": {"name": "r²SCAN+rVV10, from the harmonic vibrations at Γ and the Born charges, with the response to a field in r²SCAN", "program": "dft", "known_error": "In our tests of r²SCAN on 200 measured infrared and Raman lines of 41 crystals, half of the frequencies were within 1.6% and nine in ten within 7%, soft ones worst, but no intensity was compared with a measurement."}, "notes": ["By symmetry, the optical modes are 2A1 + 2B1, seen in Raman spectra alone; 4B2 + 6E, seen in both Raman and infrared spectra; and A2, seen in neither.", "Only a few kinds of bond are examined in naming a mode's motion, so it may also stretch others.", "The lines are at their harmonic, transverse frequencies. Stability away from Γ wasn't calculated. Intensities are areas, averaged over directions and for a mole of the formula as it's written. A relative one has the largest as 100, and is null where symmetry forbids the line. Brackets give the direction of the field that is absorbed. Only the main shares of the kinetic energy are given.", "The remaining notes are on the crystal's structure and ground state.", "The ground state's two gaps alone don't show whether spin–orbit coupling has inverted the bands.", "r²SCAN+rVV10 puts Cu's and Ag's filled d levels too high, so such a compound's gap is typically 0.6 to 1.1 eV too narrow, and can close.", "With spin–orbit coupling a gap in r²SCAN+rVV10 is usually too narrow, unless the bands are inverted, so it needn't be nearer the real one than the gap without."], "caution": "Some of these results are doubtful; see the notes after them.", "values": {"infrared_active_lines": 10, "strongest_line_cm-1": 228, "its_intensity_km_per_mol": 410, "total_intensity_km_per_mol": 1154, "highest_polar_longitudinal_frequency_cm-1": 260, "lines": [{"frequency_cm-1": 27, "symmetry": "E (⊥ c)", "relative_intensity": 0, "raman_active": true, "kinetic_energy": "Te 57%, Ag 30%"}, {"frequency_cm-1": 34, "symmetry": "B1", "relative_intensity": null, "raman_active": true, "kinetic_energy": "Ag 68%, Te 32%"}, {"frequency_cm-1": 55, "symmetry": "E (⊥ c)", "relative_intensity": 0, "raman_active": true, "kinetic_energy": "Ag 52%, Te 39%"}, {"frequency_cm-1": 74, "symmetry": "B2 (∥ c)", "relative_intensity": 0, "raman_active": true, "kinetic_energy": "Te 70%, Ge 16%"}, {"frequency_cm-1": 114, "symmetry": "B2 (∥ c)", "relative_intensity": 7, "raman_active": true, "kinetic_energy": "Ag 74%, Te 23%", "motion": "stretches Ag–Te"}, {"frequency_cm-1": 120, "symmetry": "A1", "relative_intensity": null, "raman_active": true, "kinetic_energy": "Te 100%"}, {"frequency_cm-1": 122, "symmetry": "A2", "relative_intensity": null, "raman_active": false, "kinetic_energy": "Te 100%", "motion": "stretches Ag–Te"}, {"frequency_cm-1": 125, "symmetry": "E (⊥ c)", "relative_intensity": 0, "raman_active": true, "kinetic_energy": "Ag 50%, Te 44%", "motion": "stretches Ag–Te"}, {"frequency_cm-1": 138, "symmetry": "E (⊥ c)", "relative_intensity": 20, "raman_active": true, "kinetic_energy": "Te 57%, Ag 42%", "motion": "stretches Ag–Te"}, {"frequency_cm-1": 138, "symmetry": "A1", "relative_intensity": null, "raman_active": true, "kinetic_energy": "Te 100%"}, {"frequency_cm-1": 157, "symmetry": "B1", "relative_intensity": null, "raman_active": true, "kinetic_energy": "Te 68%, Ag 32%", "motion": "stretches Ag–Te"}, {"frequency_cm-1": 209, "symmetry": "E (⊥ c)", "relative_intensity": 97, "raman_active": true, "kinetic_energy": "Ge 66%, Te 31%", "motion": "stretches Ge–Te"}, {"frequency_cm-1": 209, "symmetry": "B2 (∥ c)", "relative_intensity": 7, "raman_active": true, "kinetic_energy": "Ge 48%, Te 32%, Mg 20%", "motion": "stretches Ge–Te"}, {"frequency_cm-1": 228, "symmetry": "E (⊥ c)", "relative_intensity": 100, "raman_active": true, "kinetic_energy": "Mg 85%"}, {"frequency_cm-1": 252, "symmetry": "B2 (∥ c)", "relative_intensity": 52, "raman_active": true, "kinetic_energy": "Mg 62%, Ge 25%"}]}, "structure": {"cell": {"a": 6.314, "c": 12.623}, "sites": [["Ag", "4d", 0, 0.5, 0.25], ["Mg", "2a", 0, 0, 0], ["Ge", "2b", 0, 0, 0.5], ["Te", "8i", 0.2353, 0.2353, 0.3769]], "relaxed_in": "r²SCAN+rVV10", "starting_structure": "a calculated one, made by putting other elements into a structure from the Materials Project or the Crystallography Open Database and relaxing it with the learned potential PET-OMat"}, "ground_state": {"method": "r²SCAN+rVV10", "program": "dft", "energy_above_hull_meV_per_atom": 37, "magnetic_order": "none"}, "notes_on_the_results": {"notes": ["The second strongest line, at 209 cm⁻¹, is 97% as strong as the strongest, so a small error could make them change places.", "The Born charges, as means over directions and each element's atoms, are 1.08 for Ag, 2.12 for Mg, 2.39 for Ge and −1.66 for Te. A line's dipole needn't follow from the mean Born charges, since their principal values run from 1.39 to 2.48 for Mg and from −2.40 to −1.08 for Te.", "Spin–orbit coupling more than halves the gap in r²SCAN+rVV10, so these values, which leave it out, may be far off."]}, "run_times": {"this_property": ["r²SCAN+rVV10 finite-difference Γ-point phonons with their ground state (8 atoms, 147 k-points): 73 s on 16 vCPUs (AMD EPYC).", "r²SCAN DFPT permittivity and Born charges with their ground state (8 atoms, 147 k-points, further k-points of its own for the field's response): 37 s on 16 vCPUs (AMD EPYC).", "Together these used 29 vCPU-minutes."]}}